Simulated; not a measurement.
{"formula": "Mn6Ga2C", "space_group": "P4/mmm", "property": "surface energy and work function", "of": {"face": "(1 0 1)", "termination": "half a plane of Mn, with MnGa at 0.86 Å beneath it as cut"}, "method": {"name": "r²SCAN on a slab", "program": "dft", "known_error": "In our r²SCAN tests on four faces of Fe and Ni, work functions were 0.25 to 1.0 eV too low, and Fe's mean surface energy matched measurement; other magnets' are untested."}, "notes": ["The slab was started in the crystal's magnetic order, and no other was tried at the face.", "The surface stress is rough: in our test on one face of a metal, it went from 0.8 to 1.9 N/m with the mesh and the thickness.", "The moments are sizes, for each element's outermost atoms, however deep those lie. Each is within a sphere whose radius is about 0.4 of its atom's shortest bond, so a change in that bond at the face changes the value by that alone.", "The cut leaves half of one plane on each side, and a face that ends in a whole plane can have very different values.", "The cut breaks 29.4 Mn–Ga (2.73 to 2.81 Å), 29.4 Mn–Mn (2.70 to 2.80 Å) and 2.9 Mn–C (1.98 Å) bonds per nm², for the two new faces together.", "The slab is bare and stoichiometric. A learned potential (PET-OMat) chose its cut and starting positions, from which r²SCAN relaxed it. A reconstruction may have been missed, and no other thickness was tried.", "The remaining notes are on the crystal's structure and ground state.", "r²SCAN can give a metal moments that are too large, or that the real one lacks, and can choose the wrong order.", "r²SCAN's large moments on Mn made several metals' volumes over 5% too large in our tests."], "values": {"surface_energy_J_per_m2": 1.78, "work_function_eV": 3.92, "tensile_surface_stress_averaged_over_directions_N_per_m": 1.0, "outer_atoms_move_out_from_slab_middle_A": {"Mn": -0.1}, "moment_within_spheres_of_topmost_atoms_μB": {"Mn": {"least": 3.53, "greatest": 4.15}}, "their_moment_within_spheres_in_the_crystal_μB": {"Mn": {"least": 2.87, "greatest": 3.84}}}, "structure": {"cell": {"a": 3.966, "c": 7.592}, "sites": [["Mn", "2e", 0, 0.5, 0.5], ["Mn", "2f", 0, 0.5, 0], ["Mn", "2g", 0, 0, 0.2581], ["Ga", "2h", 0.5, 0.5, 0.248], ["C", "1a", 0, 0, 0]], "relaxed_in": "r²SCAN", "starting_structure": "a calculated one, made by putting other elements into a structure from the Materials Project or the Crystallography Open Database and relaxing it with the learned potential PET-OMat", "slab": {"atoms": 54, "thickness_A": 10.5, "surface_cell": {"a": 7.93, "b": 8.57, "gamma": 90.0}}}, "ground_state": {"method": "r²SCAN", "program": "dft", "energy_above_hull_meV_per_atom": 1, "magnetic_order": "ferrimagnetic"}, "notes_on_the_results": {"notes": ["Another cut of this face gives 1.89 J/m², as the mean of its two sides.", "Another cut of this face gives 1.77 J/m², as the mean of its two sides."]}, "run_times": {"this_property": ["The learned potential PET-OMat, first guess at the structure, which DFT may not use (9 atoms): 7 s on 4 vCPUs (Intel Xeon).", "The learned potential PET-OMat, screening and relaxations of candidate slabs, 3 runs (at most 96 atoms): from 27 s (1 face) to 2.9 min (12 faces) on 16 vCPUs, summing to 4.5 min.", "r²SCAN relaxation in a fixed cell, 5 runs (spin-polarised, cell with vacuum): from 62 s (18 atoms, 100 k-points, 6 steps) to 8.0 min (54 atoms, 25 k-points, 7 steps) on 16 vCPUs (Intel Xeon), summing to 17 min.", "r²SCAN single point, 8 runs (spin-polarised): from 35 s (9 atoms, 1,904 k-points) to 5.7 min (54 atoms, 49 k-points, cell with vacuum) on 16 vCPUs (Intel Xeon), summing to 19 min.", "r²SCAN single point (9 atoms, 1,764 k-points, spin-polarised): 30 s on 4 vCPUs (AMD EPYC 9R45).", "Together these used 11 vCPU-hours.", "These runs were for 5 cuts of its faces together."]}}